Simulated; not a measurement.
{"formula": "Cs2TeF7", "space_group": "C2/c", "property": "Bader charges", "method": {"name": "r²SCAN, with Bader's analysis of the density", "program": "our DFT code", "known_error": "In our tests on over 100 crystals, our DFT code's and VASP's mean charges of an element differed by 0.01 e in the median, and by about 0.3 e at most, in perchlorates, where our DFT code's match a calculation with all the electrons."}, "notes": ["A Bader charge is not an oxidation state: in a salt it's usually smaller, and in an alloy it also counts how the atoms share the space.", "Our own script averages the atoms' charges, and gives any maximum of the density on a bond between two like atoms of a non-metal or metalloid to those atoms.", "The values leave out spin–orbit coupling.", "The remaining notes are on the crystal's structure and ground state.", "r²SCAN can choose the wrong magnetic order, or give one to a crystal that really has none."], "caution": "The crystal's structure or ground state is in some doubt; see the notes after the results.", "structure": {"cell": {"a": 15.285, "b": 6.905, "c": 9.827, "beta": 132.34}, "sites": [["Cs", "8f", 0.1696, 0.0319, 0.2447], ["Te", "4e", 0, 0.5455, 0.25], ["F", "4e", 0, 0.8353, 0.25], ["F", "8f", 0.0741, 0.3798, 1.0038], ["F", "8f", 0.1002, 0.2997, 0.4111], ["F", "8f", 0.1542, 0.4028, 0.8197]], "relaxed_in": "r²SCAN", "starting_structure": "a calculated one from the Alexandria database"}, "values": {"mean_charges_e": {"Cs": 0.94, "Te": 3.18, "F": -0.72}, "mean_basin_volumes_Å3": {"Cs": 35.8, "Te": 10.4, "F": 15.7}}, "ground_state": {"method": "r²SCAN", "program": "our DFT code", "energy_above_hull_meV_per_atom": 42, "magnetic_order": "antiferromagnetic", "kind_of_order_is_decided_in_this_method": false}, "notes_on_the_results": {"notes": ["The remaining notes are on the crystal's structure and ground state.", "The crystal's relaxation moved far from the starting structure.", "The magnetic order is undecided, since the lowest states are too close to rank with confidence.", "The gap depends on the order: in r²SCAN and on the same k-points, another state, with a net moment of 1.0 μB per formula unit, has a gap that is 0.26 eV narrower.", "Where a spin is spread over several atoms, as here, the gap in r²SCAN was typically about half of HSE06's in our tests.", "By the formula's charges, its Te has a partly filled s shell, so in the real crystal those ions may split into two valences, and have no moments. In our tests the lowest forms of BaBiO₃, SrBiO₃ and BiO₂ had two Bi sites and no moments."]}, "run_times": {"this_property": ["Our DFT code, r²SCAN single point with Bader charges (20 atoms, 108 k-points, spin-polarised): 53 s on 16 vCPUs (AMD EPYC)."]}}